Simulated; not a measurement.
{"formula": "Eu3Ni13B2", "space_group": "P6/mmm", "property": "magnetic moments under pressure", "method": {"name": "r²SCAN, from cells of slightly less and more volume with the shape and atoms relaxed, at 0 K", "program": "dft", "known_error": "In our tests of r²SCAN on three strongly magnetic metals, the net moment's fall with pressure was within 12% of the measured one in two of them, but three times too small in YFe₂, and in 29 crystals whose d ln m/d ln V was 1 or more, another meta-GGA found no magnetic order in half, and typically differed by a factor of two in the rest."}, "notes": ["The remaining notes are on the crystal's structure and ground state.", "r²SCAN puts Eu's filled 4f levels too high, which narrows the gap of a compound of divalent Eu or closes it, and its volume can be 5% too small. It also binds trivalent Eu too weakly, by about 0.6 eV for each Eu atom beyond its usual error, in our test against measurement.", "r²SCAN can give a metal moments that are too large, or that the real one lacks, and can choose the wrong order."], "values": {"log_moment_slope_with_log_volume": 0.38, "hydrostatic_bulk_modulus_GPa": 145}, "structure": {"cell": {"a": 5.007, "c": 10.714}, "sites": [["Eu", "1a", 0, 0, 0], ["Eu", "2e", 0, 0, 0.3259], ["Ni", "3g", 0.5, 0, 0.5], ["Ni", "4h", "1/3", "2/3", 0.3194], ["Ni", "6i", 0.5, 0, 0.132], ["B", "2c", "1/3", "2/3", 0]], "relaxed_in": "r²SCAN", "starting_structure": "a calculated one from the Open Quantum Materials Database"}, "ground_state": {"method": "r²SCAN", "program": "dft", "energy_above_hull_meV_per_atom": 3, "magnetic_order": "ferrimagnetic"}, "notes_on_the_results": {"notes": ["With 2% less and more volume (steps of 0.02 in ln V), and the shape and atoms relaxed, in the same magnetic order, the pressure changes by +3.04 and −2.75 GPa, which is a bulk modulus of 145 GPa. Each 1% of volume changes a by 0.38% and c by 0.24%.", "The integral of the spin density's size, which is 1.45 μB per atom, changes by −0.75% when squeezed and by +0.76% when stretched, so d ln m/d ln V is 0.38. The net moment changes by +0.069 and −0.070 μB per formula unit."]}, "run_times": {"this_property": ["r²SCAN relaxation in a fixed cell, 5 runs (18 atoms, 500 k-points, spin-polarised): from 26 s (1 step) to 81 s (4 steps) on 16 vCPUs (AMD EPYC), summing to 4.3 min."]}}